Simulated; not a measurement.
{"formula": "Sb2(HPO3)3", "space_group": "P-1", "property": "orbital make-up of the electronic states", "method": {"name": "r²SCAN, with Löwdin's projections of the states", "program": "our DFT code", "known_error": "In our tests on 61 crystals, our DFT code and VASP agreed within 0.05 eV on a centre and 1 point on a share nine times in ten, but another choice of orbitals often changes a share by 10 to 60% of itself, and typically moves a centre by 0.1 eV, or by 0.3 for an early metal's d and 0.7 for a metal's p."}, "notes": ["Our DFT code projects the states on free atoms' orbitals, made orthogonal by Löwdin's method, and our own script averages over energy, so counts and shares are approximate.", "A shell's centre is the mean energy of the middle 80% of its filled states, over all its element's atoms, and its marks are the means around their 10% and 90% points. Its count includes its share of the bonds, so a formally empty shell has one too.", "What a shell has below the lowest energy that is counted, as in the 2s bands of N, O and F, is left out, so its count can be short.", "Energies are from the valence-band top, and states are counted down to −12 eV, or −17 for Sb 5s. A shell may have gaps between its marks, so its centre is a mean and needn't be a level. Weight in a distant band can pull a mark far out, and the centre too.", "The shares of the highest filled and the lowest empty state are means over any states that are degenerate with them. Those within 0.3 eV can differ, since a flatter band nearby can outweigh that state.", "The rest of the states lies in shells that aren't named, such as most elements' outer s, or in no orbital, as between the atoms.", "These states are calculated without spin–orbit coupling, which would split Sb 5p.", "The remaining notes are on the crystal's structure and ground state.", "The gap in r²SCAN is typically 20 to 30% too narrow, by our tests."], "structure": {"cell": {"a": 7.391, "b": 8.386, "c": 9.212, "alpha": 66.65, "beta": 80.17, "gamma": 67.88}, "sites": [["Sb", "2i", 0.002, 0.4983, 0.2289], ["Sb", "2i", 0.319, 0.845, 0.9145], ["H", "2i", 0.1642, 0.0146, 0.2726], ["H", "2i", 0.4278, 0.1618, 0.5131], ["H", "2i", 0.494, 0.488, 0.3883], ["P", "2i", 0.2312, 0.2203, 0.5591], ["P", "2i", 0.2436, 0.1158, 0.1347], ["P", "2i", 0.4428, 0.5037, 0.7655], ["O", "2i", 0.1131, 0.2652, 0.4151], ["O", "2i", 0.1308, 0.3223, 0.0935], ["O", "2i", 0.1881, 0.0609, 0.6946], ["O", "2i", 0.1934, 0.393, 0.5945], ["O", "2i", 0.2186, 0.0664, -0.0015], ["O", "2i", 0.2163, 0.5902, 0.7634], ["O", "2i", 0.457, 0.061, 0.1762], ["O", "2i", 0.4775, 0.3772, 0.1935], ["O", "2i", 0.4901, 0.7, 0.1289]], "relaxed_in": "r²SCAN", "starting_structure": "a measured one from the Crystallography Open Database"}, "values": {"filled_shells": {"Sb 5s": {"electrons_per_atom": 1.6, "centre_eV": -5.84, "lower_mark_eV": -10.7, "upper_mark_eV": -0.4}, "Sb 5p": {"electrons_per_atom": 1.4, "centre_eV": -4.38, "lower_mark_eV": -7.9, "upper_mark_eV": -0.6}, "H 1s": {"electrons_per_atom": 1.0, "centre_eV": -4.52, "lower_mark_eV": -8.8, "upper_mark_eV": -1.5}, "P 3p": {"electrons_per_atom": 1.5, "centre_eV": -5.94, "lower_mark_eV": -8.2, "upper_mark_eV": -3.4}, "O 2p": {"electrons_per_atom": 5.0, "centre_eV": -3.47, "lower_mark_eV": -7.6, "upper_mark_eV": -1.4}}, "shares_within_0.3_eV_of_the_valence_band_top_percent": {"O 2p": 54, "Sb 5s": 25, "Sb 5p": 14, "H 1s": 3, "P 3p": 1, "the rest": 4}, "shares_within_0.3_eV_of_the_conduction_band_bottom_percent": {"Sb 5p": 65, "O 2p": 13, "P 3p": 5, "Sb 5s": 2, "H 1s": 1, "the rest": 15}, "shares_of_the_highest_filled_state_percent": {"O 2p": 55, "Sb 5s": 25, "Sb 5p": 14, "H 1s": 2, "P 3p": 1, "the rest": 3}, "shares_of_the_lowest_empty_state_percent": {"Sb 5p": 63, "O 2p": 12, "P 3p": 4, "Sb 5s": 3, "H 1s": 1, "the rest": 18}}, "ground_state": {"method": "r²SCAN", "program": "our DFT code", "energy_above_hull_meV_per_atom": 48, "magnetic_order": "none"}, "run_times": {"this_property": ["Our DFT code, r²SCAN single point with density of states (34 atoms, 48 k-points, 448-point k-mesh for the density of states): 2.0 min on 16 vCPUs (AMD EPYC)."]}}